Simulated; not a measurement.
{"formula": "La2Ni16In", "space_group": "R3m", "property": "orbital make-up of the electronic states", "method": {"name": "r²SCAN, with Löwdin's projections of the states", "program": "our DFT code", "known_error": "In our tests on 61 crystals, our DFT code and VASP agreed within 0.05 eV on a centre and 1 point on a share nine times in ten, but another choice of orbitals often changes a share by 10 to 60% of itself, and typically moves a centre by 0.1 eV, or by 0.3 for an early metal's d and 0.7 for a metal's p."}, "notes": ["Our DFT code projects the states on free atoms' orbitals, made orthogonal by Löwdin's method, and our own script averages over energy, so counts and shares are approximate.", "A shell's centre is the mean energy of the middle 80% of its filled states, over all its element's atoms, and its marks are the means around their 10% and 90% points. Its count includes its share of the bonds, so a formally empty shell has one too.", "Energies are from the Fermi level, and states are counted down to −12 eV, or −17 for La 5d, In 5s and In 5p. A shell may have gaps between its marks, so its centre is a mean and needn't be a level. Weight in a distant band can pull a mark far out, and the centre too.", "Densities of states are of both spins, and are converged to about 5%, except beside narrow peaks and in dips. Those at the Fermi level are averaged over about 0.1 eV, so beside a steep edge they take in its tail.", "The rest of the states lies in shells that aren't named, such as most elements' outer s, or in no orbital, as between the atoms. Most metals' empty p shells aren't projected on, so their neighbours' counts and shares take in part of that weight.", "The d shell of La is wide enough to take in part of the neighbours' states, so its weight in the filled states and at the Fermi level can be too high.", "The f shell of La is empty in the free atom, so its count is mixed in from other states, and its weight in the filled states and at the Fermi level depends much on the projection.", "These states are calculated without spin–orbit coupling, which would split In 5p.", "The remaining notes are on the crystal's structure and ground state.", "r²SCAN can give a metal moments that are too large, or that the real one lacks, and can choose the wrong order."], "structure": {"cell": {"a": 8.417, "c": 12.215}, "sites": [["La", "3a", 0, 0, 0], ["La", "3a", 0, 0, 0.3075], ["Ni", "3a", 0, 0, 0.5382], ["Ni", "9b", 0.164, 0.836, 0.4833], ["Ni", "9b", 0.1665, 0.8335, 0.8261], ["Ni", "9b", 0.169, 0.831, 0.141], ["Ni", "18c", -0.0002, 0.2967, 0.6482], ["In", "3a", 0, 0, 0.7389]], "relaxed_in": "r²SCAN", "starting_structure": "a calculated one from the Alexandria database"}, "values": {"filled_shells": {"La 5d": {"electrons_per_atom": 2.5, "centre_eV": -2.88, "lower_mark_eV": -5.2, "upper_mark_eV": -1.0}, "La 4f": {"electrons_per_atom": 0.3, "centre_eV": -1.84, "lower_mark_eV": -3.6, "upper_mark_eV": -0.5}, "Ni 3d": {"electrons_per_atom": 8.8, "centre_eV": -1.95, "lower_mark_eV": -3.6, "upper_mark_eV": -0.6}, "In 5s": {"electrons_per_atom": 1.3, "centre_eV": -7.14, "lower_mark_eV": -8.8, "upper_mark_eV": -2.6}, "In 5p": {"electrons_per_atom": 2.5, "centre_eV": -4.39, "lower_mark_eV": -6.7, "upper_mark_eV": -1.6}}, "states_at_the_fermi_level_per_eV_per_atom": 1.01, "mean_states_per_eV_per_atom_in_ranges_from_the_fermi_level": {"−1.5 to 0 eV": 2.05, "−0.3 to 0 eV": 1.06, "0 to 0.3 eV": 0.87, "0 to 1.5 eV": 0.59}, "shares_at_the_fermi_level_percent": {"Ni 3d": 86, "La 5d": 3, "In 5p": 1, "In 5s": 1, "the rest": 9}, "states_at_the_fermi_level_per_eV_per_atom_of_its_element": {"La 5d": 0.3, "La 4f": 0.046, "Ni 3d": 1.03, "In 5s": 0.11, "In 5p": 0.22}}, "ground_state": {"method": "r²SCAN", "program": "our DFT code", "energy_above_hull_meV_per_atom": 41, "magnetic_order": "ferromagnetic"}, "notes_on_the_results": {"notes": ["Within 1.5 eV of the Fermi level the density of states, per eV and atom and averaged over about 0.1 eV, is highest (2.80) at −1.00 eV. Within 1.5 eV of the Fermi level it is lowest (0.37) at +1.00 eV."]}, "run_times": {"this_property": ["Our DFT code, r²SCAN single point with density of states (19 atoms, 6×6×6 k-mesh, 11×11×11 k-mesh for the density of states, spin-polarised): 3.6 min on 16 vCPUs (AMD EPYC)."]}}